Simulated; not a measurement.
{"formula": "CaMg5S6", "space_group": "C2/m", "property": "elastic stiffness", "method": {"name": "r²SCAN, from the stresses under strains of about 1% with the atoms relaxed, at 0 K", "program": "dft", "known_error": "In our tests of r²SCAN on semiconductors and insulators without moments, the bulk modulus was typically 6% from the measured one (167 crystals), and the shear modulus 4%, mostly too high (57)."}, "notes": ["The constants are the independent ones, in Voigt's notation, with x along a and y in the plane of a and b.", "The first three moduli are a polycrystal's, as Hill's means of Reuss's and Voigt's bounds, and they give the sound speeds and the Debye temperature. The hydrostatic bulk modulus is a single crystal's, in the limit of zero pressure. The minimum conductivity is Cahill's estimate of what vibrations alone would carry in the same solid fully disordered, at high temperature, and isn't the crystal's.", "An elastically stable crystal can still have unstable vibrations.", "The remaining notes are on the crystal's structure and ground state.", "The gap in r²SCAN is typically 20 to 30% too narrow, by our tests."], "values": {"bulk_modulus_GPa": 75.4, "shear_modulus_GPa": 52.0, "young_modulus_GPa": 127, "poisson_ratio": 0.22, "elastically_stable": true, "elastic_constants_GPa": {"C11": 146, "C12": 41.0, "C13": 40.1, "C22": 144, "C23": 39.5, "C33": 147, "C44": 50.8, "C55": 52.5, "C66": 51.1, "C15": 0.3, "C25": -1.2, "C35": -0.6, "C46": -1.4}, "density_g_per_cm3": 2.64, "hydrostatic_bulk_modulus_GPa": 75.4, "bulk_modulus_bounds_GPa": [75.4, 75.4], "shear_modulus_bounds_GPa": [52.0, 52.0], "universal_anisotropy_index": 0.0, "bulk_over_shear_modulus": 1.45, "young_moduli_along_x_y_z_GPa": [128, 127, 130], "linear_compressibilities_along_x_y_z_per_TPa": [4.39, 4.47, 4.4], "longitudinal_sound_speed_km_per_s": 7.4, "transverse_sound_speed_km_per_s": 4.44, "mean_sound_speed_km_per_s": 4.91, "debye_temperature_K": 552, "minimum_lattice_thermal_conductivity_W_per_m_K": 1.3}, "structure": {"cell": {"a": 6.482, "b": 11.235, "c": 6.477, "beta": 109.46}, "sites": [["Ca", "2a", 0, 0, 0], ["Mg", "2d", 0, 0.5, 0.5], ["Mg", "4g", 0, 0.3324, 0], ["Mg", "4h", 0, 0.1666, 0.5], ["S", "4i", 0.2592, 0, 0.7395], ["S", "8j", 0.2408, 0.3267, 0.7446]], "relaxed_in": "r²SCAN", "starting_structure": "a calculated one from the Alexandria database"}, "ground_state": {"method": "r²SCAN", "program": "dft", "energy_above_hull_meV_per_atom": 22, "magnetic_order": "none"}, "run_times": {"this_property": ["r²SCAN relaxation in a fixed cell for the elastic constants, 8 runs (12 atoms, 100 k-points): from 7 s (2 steps) to 12 s (3 steps) on 16 vCPUs (AMD EPYC), summing to 72 s."]}}